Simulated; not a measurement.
{"film": "amorphous In–W–Zn oxide (In:W:Zn = 3:1:2)", "defect": "a proton", "series": "Protons in whole cells of amorphous oxides, from film to film", "method": "Plane-wave PAW DFT in our DFT code, at the one k-point (¼, ¼, ¼) and at the film's own fixed lattice. r²SCAN found the structures, with the middle of a smooth cutoff at 330 eV in the searches and then at 540 eV. HSE06, DD-PBE0 and HISS are single points at those structures, at 510 eV. DD-PBE0 has 1/ε∞ = 0.254 of exact exchange, by the film's calculated ε∞, and HISS is a double range-separated hybrid. An even number of electrons was relaxed without spin, and then tested for a lower magnetic state in r²SCAN, but in the hybrids' single points only where W has about a fifth or more of r²SCAN's highest filled level. \"HSE06, relaxed\" has each structure converged again in HSE06. The search alone was at the k-point (½, ½, ½). A site is named by the metals about its O in the perfect film. The proton was relaxed from three starts on every O, and from more on the lower ones, with no anneal of the film. The hydride was relaxed in holes throughout the cell, and again about the lowest. No search was made for single electrons on one or two W ions, which r²SCAN may not hold. A minimum or a hop wasn't kept if its atoms that move over 0.5 Å are 20 or more, and form a chain across the cell, and so join their own images. A glass can relax for good when it's disturbed. So at low or limiting minima the defect was undone and the film relaxed, and any gain of over 0.05 eV was added back there, and at each minimum that is nearer to that film than to the first. That test can miss a gain, so a low site may still owe some of its depth to one. It can also find a gain that a form hadn't taken, which puts that form too high. At −1, H was also searched throughout the cell as a hydroxyl beside two electrons that metals trap, mostly by drawing two metals together as the O between them made way, or by making room for a lone pair on any Sn, Sb or Ge. That search was at (¼, ¼, ¼), and passed over any form whose undoing left the glass itself lower. Each such form has its own correction for images. It had no hops, so how fast it arises is unknown. The table's energies are r²SCAN single points at 540 eV on the search's structures. An O's lowest minimum may also be one that the search for hops came upon, and the low sites were searched hardest. The cell's lowest were relaxed again at 540 eV. A formation energy has the Fermi level at the same method's conduction edge, with the atoms at rest, counts O from ½O₂ and H from ½H₂, and has Kumagai and Oba's correction for a charge's images, as the mean over the cell's converged structures at that charge. The level is the Fermi level at which the lowest forms that were found at the two charges tie, wherever they lie in the cell. It's counted from that edge, so one in the gap is negative. Lengths, charges and harmonic wavenumbers are r²SCAN's. A metal counts as bonded to O and to H within 2.65 and 2.45 Å for In, 2.55 and 2.25 Å for W and 2.5 and 2.25 Å for Zn. A bond to O is broken or made if it passes that by 0.15 Å on both sides.", "film's_making": "The film is modelled by 6 cubic and periodic cells of 155 atoms, with no surface and no hydrogen of their own. They're fully oxidised (In at +3, W at +6, Zn at +2), so no cation dopes them, and they have no carriers. A learned potential cooled each from a melt, at 30 K/ps from 1,900 to 700 K, at no pressure. Its cations began mixed at random, and cells so small can't show whether they would separate. r²SCAN relaxed the cells to zero pressure, though a cube keeps a shear stress, mostly of 1 to 2 GPa, and aged them: it put a vacancy (neutral, and +2) or a proton at each O, or a hydride beside each metal atom, relaxed, undid that and relaxed again, and kept forms that were over 0.04 eV lower with no O–O or metal–metal bond. A wider search can still find lower ones. A sputtered or ALD film isn't made so, and its structure may differ.", "known_errors": "The following tests are of the same methods in amorphous In–Ga–Zn oxides, and not in this film. In six cells of different compositions, r²SCAN's search for the proton went on with more starts at every O and about 70% more hops, which lowered the lowest site in one, by 0.06 eV. An anneal by a learned potential, of 32 ps at up to 900 K, then led to a deeper site in two, by 0.12 and 0.18 eV (9 and 15% of the long-range barrier), or in all six, by up to 0.5, if changes that span the cell count. None of those cells was of lowered density. Some of a site's depth in a hybrid may be a gain of the film's that r²SCAN lacks. The remaining tests were of defects at single sites in such films. Forms in five compositions were relaxed again in cells eight times as large, in r²SCAN at the lower cutoff and with no new search. Some bare vacancies then gave their electrons to the band, and fell by 0.4 to 1.5 eV (30% of r²SCAN's gap or more), so the small cell can hold forms that a film wouldn't. They were all three neutral ones whose filled level lay within 0.3 eV of the conduction edge, three of 13 from there to 0.7, and seven of nine at +1 within 0.6, but none of 13 deeper forms. With electrons kept at the defect, 39 levels moved by 0.05 eV (root mean square; 4% of that gap), and 81 formation energies by 0.06, but 20 others, in which more than five atoms move over 0.5 Å, by 0.18 (15%). At the same structures, 16 r²SCAN levels differed in VASP by 0.04 eV, and 40 formation energies by 0.07 (root mean squares; 3 and 5% of the gap). From each method's conduction edge, 29 levels lay on average 0.57 eV higher in r²SCAN than in the RPA with G₀W₀'s edge, and 0.40 higher in HSE06 (19 and 14% of G₀W₀'s gap). DD-PBE0's and HISS's differed from the RPA's by 2 and 5% of it (root mean squares), though their gaps are 17% wider. Those tests were made before the hydroxyl was searched at −1. With about twice the starts its energy stayed within 0.05 eV at 17 of 24 sites, fell at six, by up to 0.3 eV (about 25% of r²SCAN's gap), and rose at one, by 0.4. A site then also starts from the whole cell's other minima, which lowered about one in eight, by a median of 0.3 eV and up to 1.2. Others may be missed by as much. In cells eight times as large, 20 forms with two electrons trapped beside one H were relaxed again too. Five of the nine whose filled level lay over r²SCAN's conduction edge or within 0.3 eV of it gave them to the band, but none of 11 deeper ones. With their electrons kept, their levels moved by 0.05 eV (root mean square; 3% of r²SCAN's gap). With the hydroxyl, 13 r²SCAN levels differed in VASP by 0.02 eV (2% of the gap), and 11 lay on average 0.57 eV over the RPA's, HSE06's 0.36 over, DD-PBE0's 0.04 under and HISS's 0.06 over (19, 12, 1 and 2% of G₀W₀'s gap). The correction for images puts its whole charge at the H, which by a model of two point charges lowers its level by about 0.02 eV.", "lab_check": "Nothing that this method gives for defects in this film has been checked against measurements. Against six measured amorphous oxides with Sn or Mg, HSE06's gaps were on average 31% too narrow, and HISS's and DD-PBE0's 12 and 15% off (root mean squares). What follows is of the same method in oxides of In, Ga and Zn alone. We found no measured thermodynamic level or formation energy of this defect in an amorphous film, so those and their trends with composition are unchecked. r²SCAN and HSE06 make H a shallow donor in crystalline ZnO, In₂O₃ and β-Ga₂O₃, as H or muonium is observed to be, while DD-PBE0 and HISS put its (+1/−1) level 0.3 eV under β-Ga₂O₃'s conduction edge. In dense amorphous InGaZnO₄ each method makes the lowest H⁺ stabler than the lowest H⁻ up to the conduction edge, in all eight cells, and in HSE06 no neutral atom was stable at any of 58 sites, as measured carriers and muons imply. A hydroxyl beside two trapped electrons, which was searched after that check, is stabler than the cell's lowest H⁺ at the edge in one of them in DD-PBE0 and HISS, and in none in r²SCAN or HSE06. With no bar set, H⁻'s filled level there (at the 50 or so sites where it stood out from the valence band) was on average 27% shallower in HSE06 than a measured state that grows with H but may be OH's, and 3 to 6% deeper in HISS and DD-PBE0. Five of hydrogen's harmonic wavenumbers in crystalline ZnO and In₂O₃ were 5.3% from measured ones in r²SCAN (root mean square, with the stretches' anharmonicity taken out), which just misses our bar of 5%. HSE06's gap of amorphous InGaZnO₄ is 21% under measured ones, and DD-PBE0's and HISS's are 8 to 9% over.", "cell": {"name": "cell 5", "atoms": "In30 W10 Zn20 O95", "side_Å": 12.56, "film's_density_g/cm³": 6.67, "defects_per_cm³": "5e+20"}, "table_in_r²SCAN": {"columns": "the O and its metals; and at its lowest minimum, H's distances to that O and to the next in Å, the furthest move of an atom of the film in Å, and the energy. Energies are in eV, over the table's lowest.", "rows": ["60 In2W 1.022 1.58 0.7 1.22", "61 In2Zn2 0.971 2.40 1.1 0.33", "62 InW 0.997 1.58 1.1 0.66", "63 In2W 0.973 2.24 0.3 1.09", "64 In2Zn2 0.998 1.70 1.7 0.98", "65 In2W 0.982 1.97 0.3 1.26", "66 W2Zn 0.996 1.77 0.3 0.92", "67 In4 0.972 2.29 1.0 0.53", "68 In3 0.990 1.68 0.6 0.49", "69 In2Zn 0.997 1.67 0.2 0.11", "70 In3Zn 0.970 2.36 1.0 1.00", "71 In2Zn 0.973 2.33 0.4 0.00", "72 In4 0.978 1.78 0.5 0.60", "73 W2 0.974 1.96 0.9 0.93", "74 InWZn 0.974 2.32 0.9 0.84", "75 In2W 0.970 2.32 0.3 0.92", "76 InWZn2 0.979 1.92 0.7 1.27", "77 In3Zn 0.978 1.90 0.6 0.64", "78 In2W 0.978 1.75 0.9 0.62", "79 In3W 0.984 1.96 0.7 1.43", "80 InWZn 0.971 2.01 1.1 0.33", "81 In3Zn 0.979 2.02 0.5 1.11", "82 In2Zn2 0.998 1.71 1.0 1.05", "83 WZn 0.999 1.63 0.5 1.30", "84 In3 0.977 1.85 0.4 0.72", "85 InW 0.991 1.55 0.2 0.81", "86 InW2 0.975 1.89 0.3 1.04", "87 In2W 0.991 1.71 0.2 0.65", "88 In2W 0.985 1.73 0.2 0.54", "89 WZn2 0.993 1.81 0.3 1.49", "90 InWZn 0.998 1.73 0.2 0.24", "91 In2Zn2 0.977 1.99 1.0 0.83", "92 In3W 0.995 1.76 0.8 1.00", "93 In3Zn 0.968 2.67 2.0 0.61", "94 In3W 0.973 1.92 0.3 1.18", "95 InW2 1.015 1.55 0.6 0.46", "96 In4 0.970 2.35 0.4 0.56", "97 InZn2 0.982 1.82 0.9 0.36", "98 InZn3 0.984 1.79 0.6 0.65", "99 InZn3 0.983 1.92 0.7 0.92", "100 In2Zn2 0.972 2.25 0.6 0.98", "101 In3 0.978 2.15 1.0 0.67", "102 In3Zn 0.969 2.10 1.0 0.61", "103 In3Zn 0.972 1.99 1.4 0.59", "104 InWZn2 0.974 2.04 0.9 1.07", "105 In3W 0.990 1.72 0.5 1.54", "106 InWZn 0.989 1.99 0.5 1.98", "107 InWZn 0.968 2.72 0.8 1.19", "108 InWZn 0.976 2.15 0.4 0.43", "109 In3Zn 0.969 2.24 0.9 0.69", "110 In2Zn 0.971 1.96 0.8 0.67", "111 In2W 0.981 1.72 0.7 0.65", "112 In3Zn 0.995 1.67 0.6 0.69", "113 In2WZn 0.989 1.83 0.4 1.61", "114 InWZn 0.968 2.31 0.3 1.11", "115 In2W 0.972 2.19 0.2 1.18", "116 InZn3 0.970 2.43 1.0 0.99", "117 In3 0.988 1.77 0.4 0.32", "118 InZn3 1.001 1.68 0.4 1.11", "119 InW 1.006 1.61 1.0 0.63", "120 In3 0.978 2.10 0.5 0.73", "121 In3Zn 0.981 2.05 0.7 1.20", "122 WZn 1.003 1.53 0.3 0.63", "123 In2W 0.986 1.85 0.9 1.15", "124 In3 0.969 2.24 0.2 0.73", "125 InZn3 1.008 1.58 1.6 0.65", "126 In2Zn 0.989 1.62 0.2 0.04", "127 In2WZn 1.021 1.58 0.3 1.18", "128 InWZn 0.979 1.70 0.2 1.18", "129 WZn 1.011 1.60 0.3 1.01", "130 In2Zn 0.985 1.70 1.3 0.27", "131 WZn 0.999 1.68 0.8 0.99", "132 In3Zn 1.034 1.45 0.5 0.69", "133 In2Zn2 0.987 1.75 0.7 0.59", "134 In2Zn 0.978 1.94 0.4 1.06", "135 InWZn 0.970 2.09 1.1 0.90", "136 In2W 0.975 2.36 0.3 0.80", "137 WZn3 0.970 2.29 0.3 0.82", "138 In2WZn 0.974 1.87 0.4 0.97", "139 In3Zn 0.978 1.94 1.0 0.38", "140 InWZn 0.980 1.74 0.8 1.07", "141 W2 0.971 1.96 0.2 1.10", "142 In3Zn 1.020 1.59 0.6 1.12", "143 InWZn2 1.014 1.62 0.7 1.08", "145 In2Zn2 0.978 1.87 0.7 1.07", "146 WZn 0.994 1.72 0.2 0.81", "147 In3Zn 0.978 2.00 1.0 1.05", "148 InW 0.966 2.43 1.1 0.82", "149 In2W 0.978 1.84 0.3 0.76", "150 In3Zn 0.972 2.18 0.7 0.95", "151 InWZn 0.971 2.13 0.3 0.86", "152 In3Zn 0.975 2.22 0.6 0.47", "153 In3 1.001 1.62 0.9 0.49", "154 InW 0.984 2.03 0.8 1.97"], "mean_eV": 0.85, "standard_deviation_eV": 0.37, "mean_by_metals_eV": {"In2Zn": "0.36 at 6 sites", "In4": "0.56 at 3 sites", "In3": "0.60 at 7 sites", "In3Zn": "0.79 at 15 sites", "In2Zn2": "0.83 at 7 sites", "InZn3": "0.86 at 5 sites", "In2W": "0.90 at 12 sites", "InWZn": "0.92 at 11 sites", "WZn": "0.95 at 5 sites", "InW": "0.98 at 5 sites", "InWZn2": "1.14 at 3 sites", "In2WZn": "1.26 at 3 sites", "In3W": "1.29 at 4 sites"}}, "O_on_which_no_minimum_was_kept": {"InW": 1}, "cell's_gap_eV": {"r²SCAN": 1.87, "HSE06": 2.98, "DD-PBE0": 3.73, "HISS": 3.85, "HSE06, relaxed": 3.05}, "lowest_at_charge_+1": [{"site": "O 71 (In2Zn)", "its_metals_in_the_perfect_film_(and_how_many_O_each_has)": "Zn at 1.94 Å (5 O), In at 2.09 Å (6 O), In at 2.12 Å (6 O)", "hydrogen_is": "a hydroxyl", "hydrogen": [{"nearest_O_Å": 0.972, "next_O_Å": 2.33, "between_those_O_Å": 2.82, "nearest_O's_metals": "Zn at 2.03 Å (4 O), In at 2.24 Å (6 O), In at 2.40 Å (6 O)", "Bader_charge_e": 0.61}], "H's_wavenumbers_cm⁻¹": [3658, 929, 720], "film's_change": {"furthest_move": "O by 0.38 Å"}, "atoms_within_3.5_Å_xyz": "H 0.00 0.00 0.00; O -0.48 -0.69 0.49; O 0.73 -0.83 -2.05; O 1.99 0.62 1.19; Zn -2.49 -0.40 0.49; O -0.07 1.87 -1.77; In 0.82 -0.79 2.31; In -0.55 -2.35 -1.25; W 0.10 0.69 -3.10; O -2.60 -1.60 -1.22; O 1.67 -2.64 1.55; O 3.27 -1.08 -0.56", "formation_energy_eV": {"r²SCAN": -0.76, "HSE06": -0.58, "DD-PBE0": -0.24, "HISS": -0.28, "HSE06, relaxed": -0.56}}, {"site": "O 71 (In2Zn)", "its_metals_in_the_perfect_film_(and_how_many_O_each_has)": "Zn at 1.94 Å (5 O), In at 2.09 Å (6 O), In at 2.12 Å (6 O)", "hydrogen_is": "a hydroxyl", "hydrogen": [{"nearest_O_Å": 0.972, "next_O_Å": 2.22, "between_those_O_Å": 2.75, "nearest_O's_metals": "Zn at 2.02 Å (4 O), In at 2.23 Å (6 O), In at 2.41 Å (6 O)", "Bader_charge_e": 0.61}], "H's_wavenumbers_cm⁻¹": [3652, 942, 712], "film's_change": {"furthest_move": "O by 0.46 Å", "bonds_made": "1 Zn–O"}, "atoms_within_3.5_Å_xyz": "H 0.00 0.00 0.00; O -0.48 -0.67 0.52; O 0.70 -0.75 -1.96; O 2.00 0.67 1.22; Zn -2.48 -0.38 0.50; In 0.83 -0.75 2.32; O -0.06 1.92 -1.77; In -0.53 -2.34 -1.22; W 0.17 0.73 -3.08; O -2.58 -1.57 -1.22; O 1.67 -2.61 1.57; O 3.28 -1.02 -0.53", "formation_energy_eV": {"r²SCAN": -0.75, "HSE06": -0.57, "DD-PBE0": -0.23, "HISS": -0.25, "HSE06, relaxed": -0.58}}, {"site": "O 126 (In2Zn)", "its_metals_in_the_perfect_film_(and_how_many_O_each_has)": "Zn at 1.85 Å (4 O), In at 2.07 Å (6 O), In at 2.10 Å (6 O)", "hydrogen_is": "a hydroxyl", "hydrogen": [{"nearest_O_Å": 0.989, "next_O_Å": 1.62, "between_those_O_Å": 2.6, "nearest_O's_metals": "Zn at 1.94 Å (4 O), In at 2.23 Å (6 O), In at 2.28 Å (6 O)", "Bader_charge_e": 0.63}], "H's_wavenumbers_cm⁻¹": [3218, 1089, 969], "film's_change": {"furthest_move": "O by 0.25 Å", "bonds_made": "1 In–O"}, "atoms_within_3.5_Å_xyz": "H 0.00 0.00 0.00; O 0.79 -0.32 -0.50; O -1.35 0.65 0.61; Zn 1.46 1.29 -1.37; O 0.24 -1.43 2.05; In 2.05 -1.20 1.11; W -2.00 1.72 -0.66; O -0.29 2.38 -1.33; In 0.25 -2.26 -1.56; O -1.01 -2.72 0.06; O -2.39 0.38 -1.79; In -1.61 -0.27 2.55; O 2.23 1.26 2.08; O -0.57 1.40 3.09; O 2.21 -2.61 -0.57", "formation_energy_eV": {"r²SCAN": -0.72, "HSE06": -0.58, "DD-PBE0": -0.24, "HISS": -0.29, "HSE06, relaxed": -0.56}}], "lowest_H⁻_at_charge_−1,_from_171_starts": [{"hydrogen_is": "H on metal", "hydrogen": [{"nearest_O_Å": 2.741, "its_metals": "Zn at 1.68 Å (3 O), In at 1.93 Å (4 O)", "Bader_charge_e": -0.45}], "H's_wavenumbers_cm⁻¹": [1466, 902, 675], "film's_change": {"furthest_move": "O by 2.08 Å", "move_over_0.5_Å": "3 O and 1 Zn", "bonds_broken": "1 In–O and 3 Zn–O", "bonds_made": "1 In–O and 3 Zn–O"}, "atoms_within_3.5_Å_xyz": "H 0.00 0.00 0.00; Zn -1.08 0.43 -1.21; In -0.40 -0.11 1.88; O -1.30 -2.36 -0.52; O -0.66 2.40 -1.24; O -0.01 -2.29 1.61; O -1.68 1.54 1.74; W 0.48 -2.94 -0.09; O 1.55 0.14 2.66; O 2.11 -2.24 0.08; O -3.02 0.59 -0.72; O -1.11 -0.39 -2.98; Zn 2.88 0.83 1.49; Zn 2.73 1.31 -1.64; Zn -2.15 2.74 0.05", "formation_energy_eV": {"r²SCAN": 0.18, "HSE06": 0.01, "DD-PBE0": -0.34, "HISS": -0.48, "HSE06, relaxed": -0.02}}, {"hydrogen_is": "H on metal", "hydrogen": [{"nearest_O_Å": 2.343, "its_metals": "In at 1.78 Å (4 O), Zn at 2.07 Å (4 O), In at 2.36 Å (5 O)", "Bader_charge_e": -0.41}], "H's_wavenumbers_cm⁻¹": [1607, 724, 572], "film's_change": {"furthest_move": "O by 1.42 Å", "move_over_0.5_Å": "1 O", "bonds_broken": "1 In–O", "bonds_made": "1 W–O and 2 Zn–O"}, "atoms_within_3.5_Å_xyz": "H 0.00 0.00 0.00; In -1.61 0.26 -0.71; Zn 1.38 -0.83 1.30; O 1.02 1.27 1.69; In 1.04 2.11 -0.19; O 1.06 -2.34 0.12; O -0.89 2.38 -1.25; O 1.61 1.23 -1.98; O -1.32 0.13 -2.75; O -3.06 -0.78 0.19; O -1.06 -2.50 -1.66; O 0.46 -1.17 2.96; O 1.34 -1.55 -2.50; O -1.80 0.06 2.79; O -1.39 -2.67 1.54; Zn 0.01 0.97 3.33", "formation_energy_eV": {"r²SCAN": 0.26, "HSE06": 0.07, "DD-PBE0": -0.28, "HISS": -0.4, "HSE06, relaxed": -0.05}, "notes": ["Converging it again in HSE06 moved an atom by 0.6 Å, to another structure, whose energy is the one given."]}], "level_(+1/−1)_with_H⁻_alone_at_−1,_from_the_conduction_edge_eV": {"r²SCAN": 0.47, "HSE06": 0.3, "DD-PBE0": -0.05, "HISS": -0.09, "HSE06, relaxed": 0.26}, "methods_agree_on_its_sign": false, "lowest_hydroxyls_beside_two_trapped_electrons_at_charge_−1,_from_335_starts": [{"hydrogen_is": "a hydroxyl", "hydrogen": [{"nearest_O_Å": 0.977, "next_O_Å": 1.96, "between_those_O_Å": 2.93, "nearest_O's_metals": "Zn at 2.05 Å (5 O), In at 2.17 Å (6 O), In at 2.36 Å (4 O)", "Bader_charge_e": 0.59}], "trapped_electrons": {"of_the_highest_filled_level": "In with 4 O has 27% (and gains 0.75 e), In with 5 O has 13% (and gains 0.36 e)", "closest_of_those_metals": "In–In at 2.81 Å, against 3.46 in the perfect film"}, "H's_wavenumbers_cm⁻¹": [3507, 1018, 864], "film's_change": {"furthest_move": "O by 3.40 Å", "move_over_0.5_Å": "11 O and 4 In", "bonds_broken": "5 In–O and 4 Zn–O", "bonds_made": "3 In–O, 2 W–O and 4 Zn–O"}, "atoms_within_3.5_Å_xyz": "H 0.00 0.00 0.00; O -0.32 0.43 0.81; O 0.72 -1.04 -1.49; O 0.98 1.81 -1.15; Zn 0.86 -0.60 2.13; O 0.20 -2.15 1.06; In -2.53 0.61 0.00; In 0.29 2.52 0.74; O 2.72 -0.16 -0.20; W 1.91 0.33 -1.95; O -1.62 -2.22 -1.03; W 0.06 -2.90 -0.54; O -2.11 0.66 -2.12; O -1.66 2.72 -0.32; In -0.74 2.24 -2.45", "formation_energy_eV": {"r²SCAN": -1.09, "HSE06": -1.47, "DD-PBE0": -1.82, "HISS": -2.08, "HSE06, relaxed": -1.49}, "notes": ["The film doesn't go back once this form is undone, but in r²SCAN stays 0.62 eV over where it began, which could hide a gain of its own."]}, {"hydrogen_is": "a hydroxyl", "hydrogen": [{"nearest_O_Å": 0.984, "next_O_Å": 1.69, "between_those_O_Å": 2.65, "nearest_O's_metals": "In at 2.13 Å (6 O), In at 2.14 Å (4 O)", "Bader_charge_e": 0.62}], "trapped_electrons": {"of_the_highest_filled_level": "In with 4 O has 27% (and gains 0.77 e), In with 5 O has 12% (and gains 0.28 e)", "closest_of_those_metals": "In–In at 2.78 Å, against 3.17 in the perfect film"}, "H's_wavenumbers_cm⁻¹": [3322, 1000, 762], "film's_change": {"furthest_move": "O by 1.87 Å", "move_over_0.5_Å": "3 O, 1 In and 1 Zn", "bonds_broken": "3 In–O and 3 Zn–O", "bonds_made": "1 In–O, 1 W–O and 2 Zn–O"}, "atoms_within_3.5_Å_xyz": "H 0.00 0.00 0.00; O 0.47 -0.73 0.46; O -0.47 1.48 -0.66; In 2.50 -0.40 -0.14; Zn -1.78 0.73 -1.94; Zn -2.26 -0.63 1.49; O 1.88 0.05 -2.11; In 0.21 -2.82 0.17; O -2.85 -0.25 -0.58; O -1.80 -2.44 0.80; W 0.43 3.05 -0.60; O -0.69 -2.63 -1.86; O 0.91 2.88 1.41; O 2.15 2.46 -0.87; In 0.98 -1.63 -2.82; O 2.01 -2.53 -1.13", "formation_energy_eV": {"r²SCAN": -0.69, "HSE06": -1.0, "DD-PBE0": -1.35, "HISS": -1.48, "HSE06, relaxed": -1.02}, "notes": ["The film doesn't go back once this form is undone, but in r²SCAN stays 0.79 eV over where it began, which could hide a gain of its own."]}], "that_level_with_the_lower_of_H⁻_and_a_hydroxyl_beside_two_trapped_electrons_eV": {"r²SCAN": -0.16, "HSE06": -0.44, "DD-PBE0": -0.79, "HISS": -0.89, "HSE06, relaxed": -0.45}, "methods_agree_on_that_one's_sign": true, "notes": ["The defect was undone at 28 minima of charge +1, and the film gained under 0.05 eV at each."], "run_times": ["rough r²SCAN relaxations of a search, in our DFT code, 166 runs (155 to 156 atoms): 52 to 2,753 s each on 4 vCPUs (AMD EPYC, Intel Xeon).", "r²SCAN single points at the search's sites, with the search for lower states, in our DFT code, 4 runs (156 atoms): 121 to 131 s each on one H100.", "r²SCAN relaxation and single point, in our DFT code, 13 runs (155 to 156 atoms): 280 to 1,001 s each on 8 vCPUs (AMD EPYC, Intel Xeon).", "single points in HSE06, DD-PBE0, HISS, with the search for lower states, in our DFT code, 18 runs (155 to 156 atoms): 44 to 66 s each on one H100.", "HSE06 relaxation and single point, in our DFT code, 11 runs (155 to 156 atoms): 24 to 33 s each on one H100.", "single points in r²SCAN, HSE06, DD-PBE0, HISS, with the search for lower states, in our DFT code (155 atoms): 114 s on one H100.", "single points in HSE06, with the search for lower states, in our DFT code (155 atoms): 40 s on one H100.", "the whole cell's rough r²SCAN force constants, by finite differences, in our DFT code, 13 runs (156 atoms): 130 to 159 s each on one H100.", "r²SCAN saddle search and single point, in our DFT code, 7 runs (156 atoms): 223 to 1,054 s each on 8 vCPUs (AMD EPYC, Intel Xeon).", "HSE06 saddle search and single point, in our DFT code, 7 runs (156 atoms): 32 to 47 s each on one H100.", "the molecule H₂ in each method, in our DFT code (2 atoms): 42 s on one H200.", "r²SCAN force constants by finite differences, in our DFT code, 10 runs (156 atoms): 173 to 1,037 s each on 8 vCPUs (AMD EPYC, Intel Xeon)."]}